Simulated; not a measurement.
{"formula": "BaIr2GaB", "space_group": "I4mm", "property": "orbital make-up of the electronic states", "method": {"name": "r²SCAN, with Löwdin's projections of the states", "program": "our DFT code", "known_error": "In our tests on 61 crystals, our DFT code and VASP agreed within 0.05 eV on a centre and 1 point on a share nine times in ten, but another choice of orbitals often changes a share by 10 to 60% of itself, and typically moves a centre by 0.1 eV, or by 0.3 for an early metal's d and 0.7 for a metal's p."}, "notes": ["Our DFT code projects the states on free atoms' orbitals, made orthogonal by Löwdin's method, and our own script averages over energy, so counts and shares are approximate.", "A shell's centre is the mean energy of the middle 80% of its filled states, over all its element's atoms, and its marks are the means around their 10% and 90% points. Its count includes its share of the bonds, so a formally empty shell has one too.", "Energies are from the Fermi level, and states are counted down to −12 eV, or −17 for Ba 5p, Ga 4s, Ga 4p and B 2p. A shell may have gaps between its marks, so its centre is a mean and needn't be a level. Weight in a distant band can pull a mark far out, and the centre too.", "Densities of states are of both spins, and are converged to about 5%, except beside narrow peaks and in dips. Those at the Fermi level are averaged over about 0.1 eV, so beside a steep edge they take in its tail.", "The rest of the states lies in shells that aren't named, such as most elements' outer s, or in no orbital, as between the atoms. Most metals' empty p shells aren't projected on, so their neighbours' counts and shares take in part of that weight.", "The empty d shell of Ba is projected on for the shares, and not for the counts.", "The d shell of Ba is wide enough to take in part of the neighbours' states, so its weight at the Fermi level can be too high.", "These states are calculated without spin–orbit coupling, which would split Ba 5p and Ir 5d."], "structure": {"cell": {"a": 4.082, "c": 11.988}, "sites": [["Ba", "2a", 0, 0, 0], ["Ir", "4b", 0, 0.5, 0.2221], ["Ga", "2a", 0, 0, 0.3389], ["B", "2a", 0, 0, 0.6812]], "relaxed_in": "r²SCAN", "starting_structure": "a calculated one from the Open Quantum Materials Database"}, "values": {"filled_shells": {"Ba 5p": {"electrons_per_atom": 5.9, "centre_eV": -13.62, "lower_mark_eV": -13.9, "upper_mark_eV": -13.0}, "Ir 5d": {"electrons_per_atom": 8.0, "centre_eV": -2.99, "lower_mark_eV": -5.9, "upper_mark_eV": -1.1}, "Ga 4s": {"electrons_per_atom": 1.4, "centre_eV": -6.28, "lower_mark_eV": -8.2, "upper_mark_eV": -1.3}, "Ga 4p": {"electrons_per_atom": 2.3, "centre_eV": -2.83, "lower_mark_eV": -7.2, "upper_mark_eV": -0.8}, "B 2p": {"electrons_per_atom": 2.5, "centre_eV": -3.97, "lower_mark_eV": -6.7, "upper_mark_eV": -1.3}}, "states_at_the_fermi_level_per_eV_per_atom": 0.13, "mean_states_per_eV_per_atom_in_ranges_from_the_fermi_level": {"−1.5 to 0 eV": 0.6, "−0.3 to 0 eV": 0.1, "0 to 0.3 eV": 0.17, "0 to 1.5 eV": 0.36}, "shares_at_the_fermi_level_percent": {"Ir 5d": 33, "Ba 5d": 28, "B 2p": 16, "Ga 4p": 15, "the rest": 7}, "states_at_the_fermi_level_per_eV_per_atom_of_its_element": {"Ba 5d": 0.19, "Ir 5d": 0.11, "Ga 4s": 0.003, "Ga 4p": 0.1, "B 2p": 0.11}}, "ground_state": {"method": "r²SCAN", "program": "our DFT code", "energy_above_hull_meV_per_atom": 28, "magnetic_order": "none"}, "notes_on_the_results": {"notes": ["Within 1.5 eV of the Fermi level the density of states, per eV and atom and averaged over about 0.1 eV, is highest (1.39) at −0.85 eV. It stays above half of that from −1.33 to −0.68 eV. Within 1.5 eV of the Fermi level it is lowest (0.096) at −0.15 eV."]}, "run_times": {"this_property": ["Our DFT code, r²SCAN single point with density of states, 2 runs (5 atoms, 9×9×9 k-mesh, 17×17×17 k-mesh for the density of states): 51 to 52 s each on 4 vCPUs (AMD EPYC).", "Of these, the runs added for the analysis of the shells (methods run: r²SCAN) used 3.5 vCPU-minutes.", "Of these, the runs added for the analysis of the Fermi level (methods run: r²SCAN) used 3.4 vCPU-minutes.", "A calculation may also rest on runs that weren't added for it."]}}